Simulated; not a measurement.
{"formula": "LuFe2", "space_group": "Fd-3m", "property": "optical response and colour of a metal", "method": {"name": "r²SCAN", "program": "dft", "known_error": "In our tests on 21 metals, its reflectance near 633 nm missed the measured one by 4 percentage points in the median, but by 19 to 28 in copper, TiN and AuAl₂, and in an earlier test by 38 in VN."}, "notes": ["The spectrum is that of independent particles, without local fields or spin–orbit coupling. The free electrons' damping isn't calculated, but taken as 0.1 eV. The transitions between bands are smeared by 0.1 eV, and their lifetimes, which would smooth peaks and dips, are left out.", "A reflectance is a flat surface's at normal incidence, and the colour is that of its mirror reflection in daylight. They and ε are means over polarisations. The film is free-standing and has that mean ε, and the sunlight is AM1.5G. The sphere is far smaller than the wavelength, and a value for a range is a mean over photon energy. The dip is the lowest clear local minimum from 390 to 750 nm, and its place is only rough.", "These are the figures of the magnetic order that is given, and can change much with that order. The plasma energy and colour can be far off if the moments are false.", "The lowest plasmon is taken as the first energy at which ε₁ rises through zero with an ε₂ under 2, or under 5 if that zero is sharp. The strongest peak of energy loss can lie far higher. Over 8 eV ε₁ often grazes zero, so the plasmon can be many eV wide, and another zero could have counted. Its energy hasn't been tested against measurement.", "The remaining notes are on the crystal's structure and ground state.", "r²SCAN puts the magnetic metals Cr, Fe and Co too low in energy beside many of their compounds, so one that has been made can seem unstable, most of all where that element is among its competing phases.", "r²SCAN can give a metal moments that are too large, or that the real one lacks, and can choose the wrong order."], "structure": {"origin_choice": 2, "cell": {"a": 7.214}, "sites": [["Lu", "8a", 0.125, 0.125, 0.125], ["Fe", "16d", 0.5, 0.5, 0.5]], "relaxed_in": "r²SCAN", "starting_structure": "a calculated one from the Materials Project"}, "values": {"unscreened_plasma_energy_of_free_electrons_eV": 3.74, "lowest_plasmon_eV": 15.83, "interband_onset_eV": null, "reflectance_percent": {"450 nm": 52, "550 nm": 60, "633 nm": 60, "650 nm": 60}, "permittivity_at_633_nm": {"ε1": -2.0, "ε2": 28}, "dip_in_reflectance": {"wavelength_nm": 400, "reflectance_percent": 46}, "interband_ε2": {"0.5 eV": 41, "0.75 eV": 32, "1 eV": 30, "1.25 eV": 26, "1.5 eV": 22, "2 eV": 26, "3 eV": 12, "5 eV": 6.5}, "plasmonic_quality_−ε1/ε2_at_633_nm": 0.07, "colour_CIELAB": {"L*": 81, "a*": -1, "b*": 6, "C*": 7}, "sunlight_absorbed_by_an_opaque_piece_percent": 42, "daylight_through_a_10_nm_film_percent": 20, "absorption_of_a_small_sphere_in_water_um2_per_um3": {"400 to 700 nm": 16, "700 to 1350 nm": 4.9}, "mean_interband_ε2_from_800_to_2500_nm": 30}, "ground_state": {"method": "r²SCAN", "program": "dft", "energy_above_hull_meV_per_atom": 5, "magnetic_order": "ferromagnetic"}, "notes_on_the_results": {"notes": ["The mean ε₁ first rises through zero at 0.88 eV, but with an ε₂ of 31 that is too damped to count as a plasmon. The lowest zero that is sharp, or has little loss, is the plasmon at 15.83 eV.", "Up to 8 eV, the mean ε₂ of the transitions between bands has local peaks of 31 at 1.8 eV and 5.1 at 6.4 eV. It is already over 1 at 0.3 eV, the lowest energy that is looked at, so no onset is given. A clear window, in which it stays under 1 just above the plasmon, is looked for only where the plasmon lies under 5 eV.", "The absorption of a small sphere of it in water has no strong, clear peak between 0.5 and 5 eV, but rises to 80 μm² per μm³ by 5 eV. The sphere's plasmon needs ε₁ near −3.5 and a small ε₂."]}, "run_times": {"this_property": ["r²SCAN single point with independent-particle optics (6 atoms, 1,024 k-points, 59 empty bands, spin-polarised): 5.5 min on 4 vCPUs (AMD EPYC)."]}}